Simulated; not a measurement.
{"conductor": "Ru (hcp)", "grain_boundary": "asymmetric 22° boundary (10 -9 -1 7)/(5 -11 6 7)", "guest": "C", "series": ["One C atom in each repeat of the asymmetric 22° boundary (10 -9 -1 7)/(5 -11 6 7) of Ru (hcp)"], "method_of_the_energies": "Plane-wave PAW DFT in our DFT code, at 0 K, without vibrations or spin–orbit coupling. The periodic cell has 272 atoms, and two boundaries about 16 Å apart, which an inversion makes alike. r²SCAN relaxed its atoms (to 0.015 eV/Å, on a coarser mesh, and without the program's test for saddles) and its third vector. The energies are single points on a mesh of 18 k-points in the whole zone, in a single layer along the normal, with a Gaussian smearing of 0.15 eV extrapolated to none, and with the search for lower electronic states on. Those in PBEsol and RPBE are on r²SCAN's structures, scaled evenly to each method's own bulk volume. The plane waves fade out smoothly around 540 eV in r²SCAN, 510 eV in PBEsol and 510 eV in RPBE. The segregation energy is the cost of moving the guest to the boundary from the perfect crystal, so a negative one favours the boundary. In the perfect crystal the guest has the lowest of 3 forms that r²SCAN relaxed, in holes that a learned potential proposed or in an atom's place. That cell is fixed, and has 144 sites and 66 k-points. Any of the host's atoms that are gained or lost count at the bulk's energy. The clean boundary has the same cutoffs and k-points.", "method_of_the_resistance": "Landauer transmission at zero bias between two semi-infinite perfect crystals, from plane-wave PAW DFT in our DFT code, in r²SCAN, PBEsol and LAK (the meta-GGA of Lebeda, Aschebrock and Kümmel), all on one structure. The junction's potential comes from a slab of 400 atoms, with about 15 Å or more of each crystal, k-points that span 38 Å or more, a Gaussian smearing of 0.1 eV and no search for lower electronic states. Each crystal's potential comes from a bulk run of its own. The plane waves fade out smoothly around 540 eV in r²SCAN, 510 eV in PBEsol and 570 eV in LAK. The conductance per area, G, is averaged over the electrons' energies at 300 K, with the atoms at rest, and is summed over 50 inequivalent k-points in r²SCAN, on a fixed mesh of 12×8. With G₁ and G₂ the perfect crystals' ballistic conductances, the specific resistance is 1/G − (1/G₁ + 1/G₂)/2, a formula that takes the arriving electrons' directions to be randomised. 1 fΩ m² is 10⁻¹⁵ Ω m². The junction is one boundary of the periodic cell, cut midway to the next on each side, and not relaxed again. The program's second, refined self-consistent run was left out.", "structure_found_by": "The clean boundary is the lowest that r²SCAN relaxed after a search on learned potentials. The learned potential PET-MAD relaxed one C atom in each of 159 of the boundary's holes, which gave 101 unlike sites that lie within 4 Å of its plane and beside a disturbed atom. This series takes that potential's three lowest, and others spread evenly over its ranks. This one was number 74 from the lowest, and r²SCAN relaxed it, with no annealing. The guests repeat with the cell.", "tests": "For three lone O and C atoms at such boundaries in Ru and Cu, finer meshes at the boundary changed the segregation energy by at most 0.025 eV (2.5%). A finer sum over k-points, with 15 Å of each crystal in place of 11, changed the added resistance by at most 3% of itself. Thicker grains weren't tested with a guest. Without one, grains about 1.7 times as thick changed the resistance by 7% in MoSi2, by 4% in Cu and by under 2% in seven other conductors. On 15 ordered grain boundaries in 11 conductors, 25 Å of each crystal in the slab changed the resistance by at most 0.5%. As a second code, SIESTA with TBtrans repeated 21 of our smaller general boundaries and faults in PBEsol, on the same structures and by the same formula. Of those, 9 had guests, and all were drawn at random. Our DFT code's whole resistance differed from SIESTA's by a median 0.9%, and by at most 19%.", "lab_check": "We found no usable measurement of what a known amount of an impurity adds to a boundary's resistance. On elemental metals' clean boundaries this method missed its lab check, as in earlier studies, since real polycrystals resisted up to several times as much. These energies haven't been compared with measurements.", "geometry": {"chosen": "At random, from the boundaries with unlike planes on the two sides that fit a small periodic cell, are turned by over 15° and lie over 10° from a symmetric one. It stands for a general boundary, but isn't a draw from a real film's.", "lower grain": {"plane": "(10 -9 -1 7)", "along_x": "[-1 -4 5 -3]"}, "upper grain": {"plane": "(5 -11 6 7)", "along_x": "[-4 -1 5 -3]"}, "disorientation_deg": 22, "that_smallest_equivalent_rotation's_axis_from_the_boundary's_normal_deg": 68, "largest_strain_of_either_grain_in_the_plane_percent": 0.0, "r²SCAN_lattice_constants_A": [2.704, 2.704, 4.262]}, "guests_per_nm2": 0.84, "segregation_energy_eV": {"r²SCAN": -0.39, "PBEsol": -0.24, "RPBE": -0.27}, "resistance": {"r²SCAN": {"specific_resistance_fOhm_m2": 0.678, "conductance_per_fOhm_m2": 0.7649, "perfect_crystal's_ballistic_conductance_per_fOhm_m2": {"lower grain": 1.57, "upper grain": 1.61}, "percent_of_channels_reflected": {"lower grain": 51.3, "upper grain": 52.4}, "percent_that_must_reflect_for_want_of_a_channel_at_the_same_wavevector_of_this_cell": {"lower grain": 2.0, "upper grain": 4.0}, "change_in_the_resistance_on_every_other_k_point_percent": -0.3}, "PBEsol": {"specific_resistance_fOhm_m2": 0.683, "conductance_per_fOhm_m2": 0.7601, "perfect_crystal's_ballistic_conductance_per_fOhm_m2": {"lower grain": 1.56, "upper grain": 1.6}, "percent_of_channels_reflected": {"lower grain": 51.3, "upper grain": 52.5}, "percent_that_must_reflect_for_want_of_a_channel_at_the_same_wavevector_of_this_cell": {"lower grain": 2.0, "upper grain": 5.0}, "change_in_the_resistance_on_every_other_k_point_percent": -0.2}, "LAK": {"specific_resistance_fOhm_m2": 0.681, "conductance_per_fOhm_m2": 0.7641, "perfect_crystal's_ballistic_conductance_per_fOhm_m2": {"lower grain": 1.57, "upper grain": 1.61}, "percent_of_channels_reflected": {"lower grain": 51.4, "upper grain": 52.6}, "percent_that_must_reflect_for_want_of_a_channel_at_the_same_wavevector_of_this_cell": {"lower grain": 2.0, "upper grain": 4.0}, "change_in_the_resistance_on_every_other_k_point_percent": -0.1}}, "its_range_across_methods_as_percent_of_their_mean": 0.7, "resistivity_that_one_such_boundary_across_a_line_every_10_nm_would_add_uOhm_cm": {"r²SCAN": 6.78, "PBEsol": 6.83, "LAK": 6.81}, "the_clean_boundary": {"r²SCAN_energy_J_m2": 2.03, "specific_resistance_fOhm_m2": {"r²SCAN": 0.662, "PBEsol": 0.668, "LAK": 0.664}}, "added_resistance": {"fOhm_m2": {"r²SCAN": 0.016, "PBEsol": 0.015, "LAK": 0.017}, "as_percent_of_the_clean": {"r²SCAN": 2.4, "PBEsol": 2.3, "LAK": 2.5}, "agreement": "Every method has the resistance rise.", "fOhm_m2_on_every_other_k_point": {"r²SCAN": 0.017, "PBEsol": 0.017, "LAK": 0.017}}, "the_boundary": {"about": "In r²SCAN, against the perfect crystal with as many atoms. An atom is disturbed if its dozen or so nearest neighbours lie, as a root mean square, over 0.26 Å from their places on either side. Those counts, the distances and the holes are of the host's atoms alone. A guest's neighbours reach to 1.25 times its shortest bond to another element, allowing for the atoms' sizes.", "guests": [{"height_over_the_boundary's_plane_A": 0.3, "neighbours_A": [["Ru", 1.92], ["Ru", 1.95], ["Ru", 1.96], ["Ru", 2.04], ["Ru", 2.18]], "Voronoi_volume_A3": 9.9, "Bader_charge_e": -0.77}], "the_guest_in_the_bulk": {"sort": "an added atom", "neighbours_A": [["Ru", 2.0], ["Ru", 2.0], ["Ru", 2.0], ["Ru", 2.0], ["Ru", 2.0], ["Ru", 2.0]], "Voronoi_volume_A3": 8.0, "Bader_charge_e": -0.9}, "farthest_that_a_host_atom_moved_A": 0.85, "with_the_guests": {"repeat's_area_A2": 118.5, "excess_volume_A3_per_A2": 0.32, "disturbed_atoms_per_nm2": 33.7, "thickness_of_their_layer_A": 5.2, "change_in_pairs_within_3.24_A_per_nm2": {"Ru–Ru": -16.9}, "shortest_distances_A": {"Ru–Ru": {"here": 2.38, "in_the_bulk": 2.64}}, "roomiest_hole's_distance_to_its_atoms_A": {"here": 2.13, "in_the_bulk": 1.89}}, "clean": {"repeat's_area_A2": 118.5, "excess_volume_A3_per_A2": 0.27, "disturbed_atoms_per_nm2": 32.1, "thickness_of_their_layer_A": 5.0, "change_in_pairs_within_3.24_A_per_nm2": {"Ru–Ru": -13.5}, "shortest_distances_A": {"Ru–Ru": {"here": 2.38, "in_the_bulk": 2.64}}, "roomiest_hole's_distance_to_its_atoms_A": {"here": 2.12, "in_the_bulk": 1.89}}}, "structure": {"repeat_in_the_plane_A": [[8.3278, 0.0, 0.0], [3.4715, 14.2352, 0.0]], "lower_crystal": {"fills_the_heights_below_A": 0.0, "vectors_A": [[-8.3278, 0.0, 0.0], [-3.4715, -14.2352, 0.0], [-2.1951, 1.5626, 0.2277]], "atoms_A": [["Ru", 7.104, 7.653, -0.095], ["Ru", 6.452, 6.411, 2.144]]}, "atoms_between_A": [["Ru", 4.682, 6.589, 0.102], ["Ru", 4.901, 9.225, 0.154], ["Ru", 2.498, 8.151, 0.329], ["Ru", 2.722, 10.787, 0.387], ["Ru", 8.652, 9.713, 0.553], ["Ru", 8.85, 12.339, 0.595], ["Ru", 6.444, 11.28, 0.792], ["Ru", 6.651, 13.906, 0.829], ["Ru", 0.972, 1.236, 1.025], ["Ru", 4.245, 12.844, 1.043], ["Ru", 6.908, 0.15, 1.222], ["Ru", 7.123, 2.794, 1.25], ["Ru", 4.903, 4.344, 1.448], ["Ru", 4.726, 1.706, 1.458], ["Ru", 2.493, 3.282, 1.679], ["Ru", 2.72, 5.925, 1.734], ["Ru", 8.645, 4.856, 1.921], ["Ru", 8.856, 7.508, 1.964], ["Ru", 6.438, 6.408, 2.088], ["Ru", 6.676, 9.03, 2.147], ["Ru", 4.262, 7.973, 2.385], ["Ru", 4.48, 10.622, 2.457], ["Ru", 10.388, 9.554, 2.656], ["Ru", 10.613, 12.184, 2.687], ["Ru", 8.21, 11.085, 2.843], ["Ru", 8.448, 13.737, 2.876], ["Ru", 2.73, 1.063, 3.088], ["Ru", 6.021, 12.672, 3.11], ["Ru", 0.368, -0.001, 3.326], ["Ru", 8.888, 2.613, 3.364], ["Ru", 6.642, 4.217, 3.446], ["Ru", 6.482, 1.551, 3.505], ["Ru", 4.25, 3.11, 3.679], ["Ru", 4.485, 5.697, 3.731], ["Ru", 2.094, 4.665, 3.975], ["Ru", 2.257, 7.321, 4.018], ["Ru", 8.159, 6.243, 4.158], ["Ru", 8.403, 8.871, 4.278], ["Ru", 6.017, 7.724, 4.333], ["Ru", 6.237, 10.355, 4.371], ["Ru", 3.794, 9.38, 4.673], ["Ru", 4.004, 12.029, 4.764], ["Ru", 10.242, 13.599, 4.961], ["Ru", 9.965, 10.958, 4.963], ["Ru", 7.799, 12.439, 5.045], ["Ru", 4.456, 0.909, 5.073], ["Ru", 5.558, 14.039, 5.364], ["Ru", 2.251, 2.384, 5.381], ["Ru", 8.369, 4.039, 5.468], ["Ru", 6.077, 2.98, 5.598], ["Ru", 3.989, 7.074, 5.902], ["Ru", 3.852, 4.387, 5.952], ["Ru", 6.218, 5.568, 6.04], ["Ru", 8.239, 1.318, 6.089], ["Ru", 9.733, 6.245, 6.22], ["Ru", 10.181, 8.818, 6.391], ["Ru", 5.695, 8.938, 6.515], ["Ru", 5.839, 11.497, 6.56], ["Ru", 7.822, 7.901, 6.823], ["Ru", 8.77, 13.727, 7.031], ["Ru", 3.433, 10.776, 7.055], ["C", 7.51, 12.288, 7.201], ["Ru", 1.612, 4.004, 7.327], ["Ru", 4.141, 13.338, 7.395], ["Ru", 5.136, 1.861, 7.481], ["Ru", 8.315, 10.558, 7.621], ["Ru", 2.665, 0.88, 7.841], ["Ru", 7.299, 3.301, 7.843], ["Ru", 3.361, 5.781, 7.951], ["Ru", 3.866, 8.373, 8.169], ["Ru", 7.921, 5.755, 8.189], ["Ru", 10.246, 12.403, 8.345], ["Ru", 7.365, 0.83, 8.635], ["Ru", 3.53, 3.267, 8.638], ["Ru", 9.756, 7.491, 8.671], ["Ru", 5.85, 10.06, 8.697], ["Ru", 5.559, 4.98, 8.905], ["Ru", 6.487, 12.612, 8.935], ["Ru", 10.434, 9.974, 9.159], ["Ru", 1.075, 2.484, 9.269], ["Ru", 6.115, 7.529, 9.322], ["Ru", 4.977, 0.073, 9.525], ["Ru", 4.106, 11.717, 9.611], ["Ru", 1.707, 5.064, 9.738], ["Ru", 8.062, 9.213, 9.874], ["Ru", 5.714, 2.561, 9.941], ["Ru", 1.287, 0.029, 9.997], ["Ru", 3.716, 6.747, 10.224], ["Ru", 8.677, 11.748, 10.289], ["Ru", 7.662, 4.208, 10.376], ["Ru", 4.329, 9.252, 10.608], ["Ru", 3.275, 1.679, 10.632], ["Ru", 8.28, 6.739, 10.741], ["Ru", 10.667, 13.435, 10.761], ["Ru", 3.926, 4.219, 11.024], ["Ru", 6.303, 10.962, 11.06], ["Ru", 7.855, 1.707, 11.226], ["Ru", 10.258, 8.408, 11.265], ["Ru", 5.893, 5.927, 11.455], ["Ru", 6.95, 13.468, 11.467], ["Ru", 10.89, 10.946, 11.647], ["Ru", 1.503, 3.405, 11.732], ["Ru", 6.516, 8.435, 11.882], ["Ru", 5.459, 0.908, 11.978], ["Ru", 4.535, 12.642, 12.152], ["Ru", 2.161, 5.946, 12.183], ["Ru", 8.482, 10.126, 12.366], ["Ru", 6.112, 3.449, 12.395], ["Ru", 1.712, 0.912, 12.593], ["Ru", 4.129, 7.641, 12.679], ["Ru", 9.149, 12.654, 12.798], ["Ru", 8.08, 5.132, 12.873], ["Ru", 4.767, 10.174, 13.066], ["Ru", 3.694, 2.617, 13.1], ["Ru", 8.718, 7.657, 13.271], ["Ru", 7.646, 0.113, 13.318], ["Ru", 4.356, 5.148, 13.52], ["Ru", 6.738, 11.854, 13.553], ["Ru", 8.301, 2.642, 13.736], ["Ru", 2.358, 9.349, 13.765], ["Ru", 3.924, 0.14, 13.979], ["Ru", 6.322, 6.837, 13.99], ["Ru", 3.012, 11.873, 14.179], ["Ru", 1.945, 4.332, 14.24], ["Ru", 6.966, 9.368, 14.401], ["Ru", 5.896, 1.834, 14.472], ["Ru", 2.586, 6.869, 14.657], ["Ru", 4.985, 13.558, 14.682], ["Ru", 6.547, 4.362, 14.887], ["Ru", 8.936, 11.064, 14.901], ["Ru", 2.168, 1.848, 15.106], ["Ru", 4.557, 8.559, 15.142], ["Ru", 9.586, 13.587, 15.329], ["Ru", 8.51, 6.047, 15.368], ["Ru", 5.212, 11.084, 15.563], ["Ru", 4.142, 3.54, 15.607]], "upper_crystal": {"fills_the_heights_above_A": 15.691, "vectors_A": [[-8.3278, 0.0, 0.0], [-3.4715, -14.2352, 0.0], [-4.3766, -2.5046, 0.2277]], "atoms_A": [["Ru", 10.693, 9.347, 13.774], ["Ru", 9.163, 8.576, 15.786]]}}, "run_times": ["relaxations of the guest in the boundary's holes, on the learned potential PET-MAD (272 atoms): 782 s on 32 vCPUs (Intel Xeon).", "r²SCAN relaxation of the boundary with its guest, in our DFT code (272 atoms): 26 s on one H200.", "r²SCAN single points of the grains' perfect crystals, in our DFT code, 2 runs (2 atoms): 7 to 12 s each on one H200.", "r²SCAN relaxation of the clean boundary, in our DFT code (270 atoms): 11 s on one H200.", "relaxations of the guest in the perfect crystal's holes, on the learned potential PET-MAD (145 atoms): 63 s on 16 vCPUs (Intel Xeon).", "r²SCAN relaxation of the guest in the perfect crystal, in our DFT code, 3 runs (144 to 145 atoms): 190 to 307 s each on 16 vCPUs (AMD EPYC).", "r²SCAN single point of the perfect supercell, in our DFT code (144 atoms): 56 s on 16 vCPUs (AMD EPYC).", "r²SCAN single point of the guest in the perfect crystal, in our DFT code (145 atoms): 96 s on one H200.", "r²SCAN single point of the perfect supercell, in our DFT code (144 atoms): 72 s on one H200.", "PBEsol relaxation of the bulk, in our DFT code (2 atoms): 8 s on 16 vCPUs (AMD EPYC).", "PBEsol single point of the guest in the perfect crystal, in our DFT code (145 atoms): 54 s on one H200.", "PBEsol single point of the perfect supercell, in our DFT code (144 atoms): 40 s on one H200.", "RPBE relaxation of the bulk, in our DFT code (2 atoms): 9 s on 16 vCPUs (AMD EPYC).", "RPBE single point of the guest in the perfect crystal, in our DFT code (145 atoms): 67 s on one H200.", "RPBE single point of the perfect supercell, in our DFT code (144 atoms): 44 s on one H200.", "r²SCAN single point of the bicrystal with its guests, in our DFT code (272 atoms): 172 s on one H200.", "PBEsol single point of the bicrystal with its guests, in our DFT code (272 atoms): 94 s on one H200.", "PBEsol single points of the grains' perfect crystals, in our DFT code (2 atoms): 11 s on one H200.", "RPBE single point of the bicrystal with its guests, in our DFT code (272 atoms): 94 s on one H200.", "RPBE single points of the grains' perfect crystals, in our DFT code (2 atoms): 26 s on one H200.", "r²SCAN single point of the bicrystal, in our DFT code (270 atoms): 165 s on one H200.", "PBEsol single point of the bicrystal, in our DFT code (270 atoms): 92 s on one H200.", "RPBE single point of the bicrystal, in our DFT code (270 atoms): 92 s on one H200.", "r²SCAN transmission in our DFT code, 2 runs (399 to 400 atoms): 454 to 460 s each on one H200.", "PBEsol transmission in our DFT code, 2 runs (399 to 400 atoms): 401 to 405 s each on one H200.", "LAK transmission in our DFT code, 2 runs (399 to 400 atoms): 511 to 567 s each on one H200.", "r²SCAN relaxation of the boundary with its guests taken out again, in our DFT code (270 atoms): 24 s on one H200."]}